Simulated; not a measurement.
{"formula": "Pt8Ga2Sb", "space_group": "C2/m", "property": "electric field gradients and quadrupole couplings", "method": {"name": "r²SCAN", "program": "dft", "known_error": "These runs use's own PAW data, which differ from the ground state's."}, "notes": ["The gradients are for atoms at rest. Vzz is the tensor's principal value of largest size. A coupling is the size of eQVzz/h, for the isotope's tabulated quadrupole moment Q (Stone, IAEA, INDC(NDS)-0833, 2021). A site's number counts its element's sites in the structure's order.", "Spin–orbit coupling is left out, which can move the gradients at and beside Pt and Sb. In our tests it moved some heavy elements' by next to nothing, and Bi's in Bi₂Se₃ by over half."], "caution": "Some of these results are doubtful; see the notes after them.", "structure": {"cell": {"a": 14.169, "b": 3.85, "c": 6.637, "beta": 104.04}, "sites": [["Pt", "4i", 0.0989, 0, 0.5021], ["Pt", "4i", 0.1752, 0, 0.9521], ["Pt", "4i", 0.3258, 0, 0.7203], ["Pt", "4i", 0.4747, 0, 0.2634], ["Ga", "4i", 0.2951, 0, 0.3154], ["Sb", "2a", 0, 0, 0]], "relaxed_in": "r²SCAN", "starting_structure": "a calculated one from the Alexandria database"}, "values": {"sites": {"Pt1": {"Vzz_1e21_V_per_m2": 6.43, "asymmetry": 0.92, "Vzz_axis": "at 50° to its shortest bond (to Ga)"}, "Pt2": {"Vzz_1e21_V_per_m2": 4.1, "asymmetry": 0.58, "Vzz_axis": "at 14° to its shortest bond (to Sb)"}, "Pt3": {"Vzz_1e21_V_per_m2": -15.6, "asymmetry": 0.55, "Vzz_axis": "at 63° to its shortest bond (to Ga)"}, "Pt4": {"Vzz_1e21_V_per_m2": 6.49, "asymmetry": 0.4, "Vzz_axis": "at 49° to its shortest bond (to Ga)"}, "Ga": {"Vzz_1e21_V_per_m2": 5.46, "asymmetry": 0.0, "isotope": "69Ga", "quadrupole_coupling_size_MHz": 22.6, "highest_NQR_line_MHz": 11.3}, "Sb": {"Vzz_1e21_V_per_m2": 20.5, "asymmetry": 0.85, "isotope": "121Sb", "quadrupole_coupling_size_MHz": 269, "highest_NQR_line_MHz": 72.9}}}, "ground_state": {"method": "r²SCAN", "program": "dft", "energy_above_hull_meV_per_atom": 85, "magnetic_order": "none"}, "notes_on_the_results": {"notes": ["By Löwdin's projections in the DFT code, Pt1's d orbitals hold 9.05 electrons, and dxy + dx²−y² − (dxz + dyz)/2 − dz² is +0.03, with z along the axis of Vzz; Pt3's d orbitals hold 9.09 electrons, and dxy + dx²−y² − (dxz + dyz)/2 − dz² is +0.03, with z along the axis of Vzz; Pt4's d orbitals hold 9.07 electrons, and dxy + dx²−y² − (dxz + dyz)/2 − dz² is +0.03, with z along the axis of Vzz. These counts move charge from anions to cations, so they compare only between sites with like neighbours, and to about 0.03 electron. A positive imbalance makes Vzz more positive, but uneven p orbitals, which aren't counted, often outweigh it.", "The gradient at Pt1, Pt2, Pt3 and Pt4 is what is left of large parts that cancel.", "At Ga and Sb, a coarser mesh of k-points may change the gradient by up to a quarter, or by 0.04 × 10²¹ V/m² where it is small.", "We haven't compared a gradient at Pt1, Pt2, Pt3 and Pt4 with measurement, so the known error doesn't cover it.", "Where the asymmetry is near 1, Vzz's sign and axis say little."]}, "run_times": {"this_property": ["r²SCAN single point with electric field gradients (11 atoms, 1,152 k-points): 29 s on 16 vCPUs (Intel Xeon).", "r²SCAN single point with electric field gradients on a coarser k-mesh as a check (11 atoms, 600 k-points): 71 s on 4 vCPUs (Intel Xeon).", "r²SCAN single point (11 atoms, 600 k-points): 17 s on 16 vCPUs (AMD EPYC).", "Together these used 17 vCPU-minutes."]}}